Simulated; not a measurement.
{"formula": "NaZr3Te6", "space_group": "P-3m1", "property": "relaxed structure and formation energy", "method": {"name": "r²SCAN+rVV10", "program": "dft", "known_error": "On layered crystals in our tests, it missed measured formation enthalpies by 0.08 eV per atom and volumes by 1.9% on average. Its competing phases and elements may have used any of our builds. Put on one zero, their energies agreed within 0.13 meV per atom in nine of ten, but about one magnetic run in fifty ended in another state."}, "notes": ["A learned potential took the relaxation's first steps, and DFT finished it. No distortion of lower symmetry was looked for, except any that an order of spins or orbitals brings, so the crystal may be unstable against one.", "The values with spin–orbit coupling rest on a further run, with no atom moved. All the others leave it out.", "The hull is built from a list of measured and predicted phases of these elements, in the same method. Most of those were relaxed by a learned potential and then loosely by DFT, which in a few left the potential's cell as it was.", "In our tests the cohesive energies of 22 transition metals missed by 0.4 eV per atom on average, and a compound carries its elements' errors in proportion.", "The states at the Fermi level are averaged over about 0.1 eV.", "A label such as Zr1 counts that element's sites, in the structure's order.", "The formation energy is relative to bcc Na, ω-Zr (lower in r²SCAN+rVV10 than its usual form) and trigonal Te.", "Our list of phases has no other structure of this formula, so none was compared."], "structure": {"cell": {"a": 4.016, "c": 21.204}, "sites": [["Na", "1a", 0, 0, 0], ["Zr", "1b", 0, 0, 0.5], ["Zr", "2c", 0, 0, 0.1862], ["Te", "2d", "1/3", "2/3", 0.1003], ["Te", "2d", "1/3", "2/3", 0.4171], ["Te", "2d", "1/3", "2/3", 0.7324]], "relaxed_in": "r²SCAN+rVV10", "before_relaxation": {"source": "a calculated one from the Alexandria database", "space_group": "P-3m1", "cell": {"a": 4.019, "c": 21.8}, "sites": [["Na", "1a", 0, 0, 0], ["Zr", "1b", 0, 0, 0.5], ["Zr", "2c", 0, 0, 0.1851], ["Te", "2d", "1/3", "2/3", 0.1006], ["Te", "2d", "1/3", "2/3", 0.4181], ["Te", "2d", "1/3", "2/3", 0.7347]]}}, "values": {"formation_energy_eV_per_atom": -1.085, "energy_above_hull_meV_per_atom": 2, "cohesive_energy_eV_per_atom": 4.5, "band_gap_eV": 0.0, "states_at_fermi_level_per_eV_per_atom": 0.35, "unenhanced_sommerfeld_coefficient_mJ_per_K2_per_mol_of_atoms": 0.82, "density_g_per_cm3": 5.96, "volume_Å3_per_atom": 29.62, "magnetic_order": "none", "formation_energy_with_spin_orbit_eV_per_atom": -1.079, "band_gap_with_spin_orbit_eV": 0.0, "states_at_fermi_level_with_spin_orbit_per_eV_per_atom": 0.36, "dimensions_of_bonding": 2, "is_polar": false, "nearest_neighbours_Å": {"Zr–Te": 2.89, "Na–Te": 3.15}, "neighbours": {"Na": "6 Te at 3.15 Å [NaTe₆ octahedron, angles 79 to 101°]", "Zr1": "6 Te at 2.91 Å [ZrTe₆ octahedron]", "Zr2": "6 Te (3 at 2.89 and 3 at 2.95 Å) [ZrTe₆ octahedron, angles 86 to 93°]", "Te1": "3 Zr at 2.95 Å and 3 Na at 3.15 Å", "Te2": "3 Zr at 2.91 Å", "Te3": "3 Zr at 2.89 Å"}, "shortest_distances_of_other_pairs_Å": {"Na–Zr": 3.95}, "lowest_mixture_of_other_formulas": [{"formula": "NaZr2Te4", "space_group": "P2/m", "share_of_atoms": 0.7, "formation_energy_eV_per_atom": -1.1, "structure_is_from": "Alexandria"}, {"formula": "ZrTe2", "space_group": "P-3m1", "share_of_atoms": 0.3, "formation_energy_eV_per_atom": -1.057, "structure_is_from": "the Materials Project"}], "energy_above_that_mixture_meV_per_atom": 2}, "notes_on_the_results": {"notes": ["Through its 6 Te, Na shares faces with 2 Zr, edges with 6 Na, and corners with 12 Zr. Through its 6 Te, Zr1 shares edges with 6 Zr. Through its 6 Te, Zr2 shares a face with 1 Na, edges with 6 Zr, and corners with 6 Na.", "The strongest bonds, judged by their lengths, form layers, and the shortest contact between those is Te–Te at 3.93 Å.", "No lower state came from starting with parallel or opposed spins."]}, "run_times": {"relaxation_and_ground_state": ["The learned potential PET-MAD, first guess at the structure, which DFT may not use (10 atoms): 13 s on 4 vCPUs (Intel Xeon).", "r²SCAN+rVV10 single point, 10 runs: from 5 s (10 atoms, 144 k-points, light settings) to 69 s (20 atoms, 72 k-points, spin-polarised, light settings) on 4 vCPUs, summing to 3.8 min.", "r²SCAN+rVV10 single point, 2 runs (20 atoms, spin-polarised, light settings): 15 s (100 k-points) and 18 s (72 k-points) on 16 vCPUs (AMD EPYC).", "r²SCAN+rVV10 relaxation (10 atoms, 162 k-points, 7 steps): 4 s on one H100 GPU.", "r²SCAN+rVV10 relaxation (10 atoms, 288 k-points, 2 steps): 7 s on 16 vCPUs (AMD EPYC).", "r²SCAN+rVV10 single point with band energies (10 atoms, 200 k-points, bands at 102 k-points): 42 s on 4 vCPUs (Intel Xeon 6975P-C).", "r²SCAN+rVV10 single point with density of states (10 atoms, 98 k-points, 784-point k-mesh for the density of states): 9 s on 16 vCPUs (Intel Xeon).", "r²SCAN+rVV10+SOC single point with density of states (10 atoms, 98 k-points, 784-point k-mesh for the density of states): 43 s on 16 vCPUs (Intel Xeon).", "Together these used 44 vCPU-minutes and 4 s of an H100."]}}